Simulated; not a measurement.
{"formula": "SrSe", "space_group": "Fm-3m", "property": "the electronic and static permittivities, Born charges and optical vibrations at Γ", "method": {"name": "the dielectric response, starting from the crystal as relaxed in LDA", "program": "our DFT code", "run_in": "LDA", "as_run": ["Our DFT code calculated the response to a field and the vibrations at Γ by perturbation theory in LDA, for the relaxed crystal. The k-mesh may be coarse for the vibrations. It wasn't refined further, since a small error in their forces would change the static permittivity by under 4%."], "by_quantity": ["birefringence: LDA, of the electrons alone, at long wavelengths; in size", "refractive index: LDA, of the electrons alone, at long wavelengths"], "in_general": "Perturbation theory gives the electronic permittivity and, except in most magnets, the Born charges. Where it can't take the ground state's functional, another stands in. Harmonic vibrations give the ions' part. Against measurements, r²SCAN's electronic permittivity was typically 5% off (HSE06's 2%), at worst 31% high or 66% low, and the top frequency 3%. Across 120 crystals, r²SCAN's static permittivity was typically 4% off below 20, and 21% above. Our DFT code gives the electrons' response and force constants. A repeat uses VASP. Our own scripts take slopes where runs give only forces or Berry phases, impose symmetry and sum rules, find the modes, and apply Gonze and Lee's formulas."}, "notes": ["Our DFT code calculated the response to a field and the vibrations at Γ by perturbation theory in LDA, for the relaxed crystal. The k-mesh may be coarse for the vibrations. It wasn't refined further, since a small error in their forces would change the static permittivity by under 4%."], "structure": {"cell": {"a": 6.123}, "sites": [["Sr", "4a", 0, 0, 0], ["Se", "4b", 0.5, 0.5, 0.5]], "relaxed_in": "LDA", "starting_structure": "a measured one from the Crystallography Open Database"}, "values": {"electronic_permittivity": 5.53, "static_permittivity": 11.3, "refractive_index": 2.352, "birefringence": 0, "lowest_optical_vibration_at_Γ_in_cm⁻¹": 143, "highest_vibration_at_Γ_without_the_longitudinal_shift_in_cm⁻¹": 143, "highest_vibration_at_Γ_with_the_longitudinal_shift_in_cm⁻¹": 204}, "notes_on_the_results": {"notes": ["Electronic permittivity ε∞, with the ions held: 5.53. Well below the gap and above the vibrations, the mean gives a refractive index of 2.352.", "Born charges in e, as means over directions: Sr +2.39, Se −2.39.", "Static permittivity, with the ions free and the cell held: 11.3. The ions' part comes from the vibration at 143 cm⁻¹, whose kinetic energy is 53% Se and 47% Sr.", "Optical vibrations at Γ, without the longitudinal shift, in cm⁻¹: 143* (×3). Those marked * are infrared-active. With the field that a long polar wave brings, the highest frequency in any direction is 204 cm⁻¹."]}, "run_times": {"this_calculation": ["Our DFT code, LDA DFPT Γ-point phonons, permittivity and Born charges with their ground state (2 atoms, 7×7×7 k-mesh, 8×8×8 k-mesh for the field's response in a reduced basis): 27 s on 4 vCPUs (Intel Xeon)."]}}